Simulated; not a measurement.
{"formula": "TeO2", "space_group": "P4_12_12", "property": "point defect", "of": {"defect": "Cl on O's site"}, "method": {"name": "HSE06 supercell at one k-point, with the atoms relaxed from where r²SCAN left them after a search in PBEsol, and corrected for its size, with r²SCAN's changes of energy in a larger supercell of 96 atoms", "program": "VASP 6.6.1, with our DFT code for the band gap and the permittivities, and pydefect 0.10.1 for the correction", "known_error": "Twenty donors' levels were 0.13 eV from measured ones on average, but the eight deeper than 0.1 eV were 0.3 off and the worst 1.2; those tests had no larger supercell and no relaxation in the hybrid."}, "notes": ["Only the nearest neighbours are listed, so longer bonds may be left out.", "The remaining notes are on the crystal's structure and ground state.", "The gap in r²SCAN is typically 20 to 30% too narrow, by our tests."], "caution": "Some of these results are doubtful; see the notes after them.", "values": {"host_band_gap_eV": 4.16, "stable_charges": [1, -1], "transition_levels": [{"charges": "+1/-1", "above_valence_band_eV": 3.08, "below_conduction_band_eV": 1.07}]}, "structure": {"cell": {"a": 4.845, "c": 7.704}, "sites": [["Te", "4a", 0.0299, 0.0299, 0], ["O", "8b", 0.1389, 0.262, 0.184]], "relaxed_in": "r²SCAN", "starting_structure": "a calculated one from the Materials Project"}, "ground_state": {"method": "r²SCAN", "program": "our DFT code", "energy_above_hull_meV_per_atom": 0, "magnetic_order": "none"}, "notes_on_the_results": {"notes": ["Charges from +1 to −1 were calculated, in a supercell of 48 atoms whose images lie 9.7 Å apart. There, at one mean-value k-point, away from Γ, VASP relaxed 20 defect structures with PBEsol, and then, with r²SCAN, the best at each charge that the defect held. A relaxation stops, often at its first step in the second functional, once it is predicted to gain under 4 meV more in the first or 8 meV in the second, and that gain is counted. One that runs out of steps may have up to 50 meV left. The size correction (after Kumagai and Oba) uses a static permittivity of 20 to 24 by axis. Each of two sites of O had its own search through the charges. The numbers here are for the site O, on which the defect costs least in r²SCAN, to within 0.05 eV, at a charge of −1.", "VASP then relaxed the perfect cell and three of the defect's structures in HSE06, on the same lattice. The perfect cell's atoms moved by up to 0.03 Å, which gained 0.10 eV, and the defect's structures were given the same moves beforehand. The valence-band top is the perfect cell's highest level, moved by r²SCAN's step from its k-point to the true top, and the gap of 4.2 eV is HSE06's by our DFT code. These values leave out spin–orbit coupling, which narrows the ground state's gap by 0.09 eV.", "With r²SCAN, VASP also relaxed the states that are stable or nearly so in a larger supercell, of 96 atoms whose images lie 12.4 Å apart, and corrected them likewise. That changed their energies by 0.00 eV at +1, +0.02 eV at 0 and +0.05 eV at −1. HSE06 wasn't run in that cell, and its energies at those charges are given the same changes.", "As the Fermi level rises through the gap, the defect's charge goes from +1 to −1. (+1/−1) lies 3.08 eV above the valence-band top and 1.07 eV below the conduction-band bottom. It takes more than one electron at once (negative U), and there the charge 0 lies 0.23 eV higher.", "Counting from the valence-band top, the study from r²SCAN's energies, in the same gap, has (+1/−1) at 3.05 eV.", "At a charge of +1, it has 3 Te at 2.47 to 2.95 Å and 3 O at 2.73 to 2.93 Å, where O had 3 Te at 1.88 to 2.95 Å and 3 O at 2.71 to 2.96 Å, and lies 0.3 Å off the site. At a charge of −1, it has 1 Te at 2.45 Å and 3 O at 2.77 to 2.92 Å, where O had 2 Te at 1.88 to 2.11 Å and 3 O at 2.71 to 2.78 Å (of which 1 Te is now 3.20 Å away), and lies 0.3 Å off the site, and one Te atom has moved 1.3 Å away from the defect's site.", "The defect's own relaxation in HSE06 gained 0.02 eV at +1, 0.03 eV at 0 and 0.05 eV at −1.", "The following capture's numbers are only for information, and aren't settled, since one of its two states isn't counted as stable. At a charge of −1 the defect can capture a hole from the valence-band top, which frees 2.85 eV. The atoms then move, by 14.0 amu^½ Å in mass-weighted distance, and give 1.09 eV to phonons, so the emission peaks at 1.76 eV. Of that relaxation, 0.22 eV is the correction for the cell's size, mostly for the ions' polarisation beyond it. The motion and its forces are only those within the cell. By the forces that set off that motion, the phonons' mean energy is 45 meV, and so the Huang–Rhys factor is 24. That makes the band 0.52 eV wide at half its height in the cold, and 0.62 eV at 300 K. The two states' parabolas cross 0.71 eV up, which is the classical barrier to capture without light. Any error in HSE06's gap passes into these energies. This capture is at the level (0/−1), 2.85 eV above the valence-band top and 1.31 eV below the conduction-band bottom. That isn't among the levels above, since the state at a charge of 0 misses being stable by 0.23 eV where it comes nearest. In that state, with one unpaired electron and 64% of the atoms' spin on one Te, it has 3 Te at 2.52 to 2.84 Å and 4 O at 2.82 to 3.03 Å, where O had 3 Te at 1.88 to 2.95 Å and 4 O at 2.71 to 2.96 Å, and lies 0.6 Å off the site.", "At a charge of −1 at least one starting structure didn't settle, or rearranged the whole cell, and is left out.", "The levels on the other site are only for information, and are from r²SCAN's energies in the first supercell, counted from HSE06's valence-band top. On O it costs 0.04 eV more in mid-gap, and has (+1/−1) at 2.98 eV.", "HSE06 often makes so wide a gap too narrow, by a few tenths of an eV or, in the widest, by over 2 eV, so levels may lie further from one edge or both than is given, and one just inside the true gap may be missed.", "Another form of this crystal is 1 meV per atom lower, so this one may be unstable to a distortion that this supercell can't hold.", "The remaining notes are on the crystal's structure and ground state.", "The crystal's relaxation began in space group P2_12_12_1 with 12 atoms in the primitive cell, and ended within 0.03 Å of the higher symmetry of space group P4_12_12."]}, "run_times": {"this_property": ["Our DFT code, r²SCAN single point, 2 runs (12 atoms): 14 s (75 k-points) and 18 s (216 k-points) on 4 vCPUs (AMD EPYC).", "Our DFT code, HSE06 single point with band energies (12 atoms, 32 k-points, bands at 3 k-points): 34 s on 16 vCPUs (AMD EPYC).", "Our DFT code, r²SCAN single point with band energies (12 atoms, 96 k-points, bands at 4 k-points): 7 s on 4 vCPUs (AMD EPYC).", "Our DFT code, r²SCAN DFPT Γ-point phonons, permittivity and Born charges with their ground state (12 atoms, 75 k-points, further k-points of its own for the field's response): 28 s on 16 vCPUs (AMD EPYC).", "pydefect, finite-size charge corrections, 23 runs: 2 to 3 s each on 4 vCPUs (AMD EPYC), summing to 60 s.", "Its runs, timed or not, include those on the perfect crystal, and the semilocal search for the defect's structures."]}}